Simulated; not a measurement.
{"material": "amorphous SiO₂/largely crystalline HfO₂ with an oxide layer of 75% Th and 25% Ba", "family": "dipole layers between amorphous silica and largely crystalline hafnia", "design": {"dopant": "Th", "codopant": "Ba", "share": 25}, "added_cations_1e14_per_cm2": {"Ba": 1.81, "Th": 5.44}, "method": "Learned potentials made this structure. NEP89 quenched the two films, and PET-MAD relaxed them, and then, with every mass set to 25 u, melted the middle of the stack at 5000 K, held it at 3200 K for 4.5 ps, cooled it to 1400 K in 9 ps and then to 100 K, and relaxed it. r²SCAN at 500 eV (PAW, Γ point, dipole correction) then relaxed it for up to 12 steps, towards 0.12 eV/Å. Atoms tagged 0 stayed where the potentials put them, and those tagged 2 moved as one body. The undoped stacks' and crystalline oxides' values were calculated beforehand in the DFT code, with the same PAW files. A threshold shift is the vacuum step of a blank, which is the same stack with a layer of HfO₂, less this stack's.", "check_against_measurements": "This method missed its check: for six elements, differences between mean shifts were 0.32 V off, where 0.25 was allowed and predicting no change gives 0.44. That supports a large change's direction, and not its size. The other quantities are unchecked. No measured shift was compared for Ba. No measured shift was compared for Th.", "limits": "There is no silicon channel, gate metal or fixed charge, and the layer was put at the interface by hand. The potentials have no explicit long-range electrostatics. PET-MAD's energies favour large dipoles more than r²SCAN's do, so it probably exaggerates differences between layers. The slab's free faces can set its gap. The melt's height is fixed by an assumed volume for each oxide, which the added thickness mostly repeats.", "note": "This is one small glass. Its step scatters from glass to glass by 0.6 to 1.2 V, depending on the layer, so only the mean of many is a prediction. A state's shares are as the DFT code divides it among the atoms, and another division would give other shares.", "zero_of_the_shifts": "The blank only adds HfO₂ to HfO₂, which should shift nothing, yet its vacuum step lies 0.26 ± 0.05 V from that of the stack with no layer, for an unknown cause. So the zero of these shifts is unsure by about that much, and those from the blank were mostly more negative than the measured ones.", "threshold_shift_of_all_cells_V": {"mean": -0.793, "standard_error": 0.072, "cells": 128, "mean_from_the_stack_with_no_layer": -0.529}, "r2SCAN": {"vacuum_step_hafnia_less_silica_eV": -1.514, "slab_gap_eV": 4.051, "highest_filled_state_shares": {"O": 0.93, "Si": 0.0, "Hf": 0.02, "Ba": 0.0, "Th": 0.04}, "lowest_empty_state_shares": {"O": 0.41, "Si": 0.0, "Hf": 0.57, "Ba": 0.0, "Th": 0.02}, "threshold_shift_V": -0.311, "largest_force_left_eV_per_angstrom": 0.08, "dopants": {"Ba": {"effective_coordination_number": 6.41, "oxygen_bond_angstrom": 2.81, "share_of_its_oxygens_on_Si": 0.25, "share_of_its_oxygens_on_Hf": 0.81}, "Th": {"effective_coordination_number": 5.76, "oxygen_bond_angstrom": 2.346, "share_of_its_oxygens_on_Si": 0.33, "share_of_its_oxygens_on_Hf": 0.67}}, "Si_O_Si_bridges": 42, "oxygens_on_one_Si": 12, "O_O_bonds": 0}, "structure_from_the_learned_potentials": {"cell_angstrom": [10.5, 10.5, 29.0], "elements": "O Si O O O O O O Si Si O O O Si O O O Si O O Si O O O Si Si O Si Si Si Si O O O O O O Si Si O Si O Si O O O O O Si Si O O O Si O O O Si O O Si O Si O O Si Si O O O O O Hf O O O Hf O O O O O O O O O Hf O Hf O O O O O O O Hf O O O O O Hf O Hf O O O Hf O Hf Hf Hf O O O Hf O Hf Hf O O O Hf Hf O Hf O Hf O O Hf O O O Hf O Hf Hf Hf O Hf O O O O Ba Th O Th Th O O O Ba O O O O O O Th Th O Th O", "tags": "1100001100011111010100011011000110001000100101011100010010010101011010002121112222112222121221221112211112122222121211112112212221221111121221111111111111111111111111", "positions_angstrom": [[0.24, 6.796, 11.906], [0.718, 1.195, 9.125], [7.84, 9.416, 5.559], [8.157, 5.403, 7.348], [1.144, 0.239, 5.806], [3.814, 4.537, 5.546], [5.838, 8.686, 10.158], [6.582, 0.813, 9.671], [5.002, 1.686, 6.081], [2.759, 5.348, 6.509], [5.724, 2.92, 5.335], [4.097, 10.45, 9.429], [3.415, 0.203, 12.051], [0.831, 9.231, 14.14], [6.509, 6.003, 19.662], [3.528, 7.39, 11.187], [7.448, 3.324, 8.857], [10.482, 3.94, 10.574], [1.737, 1.59, 7.928], [3.263, 5.893, 14.851], [8.158, 5.497, 5.721], [0.932, 2.723, 5.608], [3.029, 6.828, 5.927], [9.536, 4.887, 9.644], [9.886, 8.129, 11.649], [9.995, 9.21, 8.611], [9.843, 8.677, 10.138], [2.662, 3.337, 11.355], [6.322, 9.556, 6.125], [4.019, 7.942, 6.543], [8.679, 4.283, 8.398], [5.352, 6.027, 9.896], [8.376, 7.674, 12.077], [1.177, 5.092, 6.408], [6.14, 9.698, 7.743], [0.122, 8.522, 5.563], [5.104, 2.378, 12.823], [4.744, 5.787, 8.405], [5.435, 4.437, 5.79], [9.903, 0.354, 8.661], [5.102, 7.399, 10.844], [5.652, 0.36, 5.465], [0.051, 3.935, 6.186], [3.901, 4.375, 11.776], [9.838, 3.474, 7.58], [5.484, 3.087, 10.268], [8.956, 8.503, 7.599], [1.534, 0.224, 10.15], [3.086, 0.584, 10.53], [6.204, 2.294, 9.053], [4.578, 7.365, 7.98], [5.369, 8.294, 5.711], [9.338, 4.465, 5.232], [7.088, 8.11, 13.043], [8.583, 6.984, 5.32], [2.973, 9.179, 6.452], [0.116, 2.437, 9.988], [1.333, 9.26, 6.409], [5.412, 1.902, 7.626], [1.539, 4.448, 10.815], [9.041, 8.372, 5.977], [7.145, 9.672, 13.364], [1.845, 1.586, 6.308], [8.503, 3.492, 14.406], [5.596, 4.886, 7.352], [5.473, 3.627, 11.825], [5.659, 10.014, 9.248], [3.397, 1.702, 5.898], [10.408, 9.259, 12.748], [3.217, 5.222, 8.092], [0.969, 8.95, 7.966], [6.674, 5.241, 5.091], [6.309, 7.578, 23.482], [0.04, 8.609, 15.45], [10.265, 5.84, 23.856], [4.922, 7.041, 17.63], [8.22, 7.571, 19.605], [8.802, 2.176, 20.242], [2.207, 9.336, 23.903], [5.012, 9.327, 23.852], [2.526, 4.081, 22.079], [10.306, 4.092, 21.893], [3.629, 9.027, 20.201], [8.898, 5.778, 20.342], [2.208, 5.83, 23.897], [7.781, 0.582, 22.092], [6.307, 0.579, 23.479], [7.453, 9.332, 23.909], [6.658, 6.929, 16.295], [10.312, 0.583, 21.896], [7.41, 7.168, 14.353], [10.257, 2.343, 23.847], [2.531, 0.581, 22.088], [3.069, 2.228, 10.276], [5.062, 7.573, 21.894], [7.784, 7.586, 22.098], [3.55, 1.467, 13.655], [0.358, 3.082, 16.33], [1.092, 9.634, 20.115], [5.055, 4.078, 21.886], [2.201, 2.335, 23.898], [6.435, 8.656, 19.734], [2.559, 0.076, 18.883], [4.338, 0.936, 18.885], [7.943, 3.793, 16.298], [10.314, 7.597, 21.903], [6.37, 4.995, 16.271], [7.778, 4.087, 22.086], [3.646, 5.83, 22.369], [7.448, 2.332, 23.898], [8.896, 5.836, 22.382], [1.058, 4.084, 23.476], [10.101, 7.153, 16.78], [5.061, 0.574, 21.891], [1.381, 1.635, 19.558], [5.01, 5.823, 23.848], [4.926, 7.32, 19.622], [9.054, 0.834, 15.259], [1.676, 7.8, 19.847], [10.145, 0.608, 19.772], [5.006, 2.331, 23.845], [2.358, 8.535, 18.055], [1.248, 0.276, 14.443], [1.064, 7.586, 23.486], [1.058, 0.585, 23.481], [3.171, 6.271, 20.113], [3.647, 9.331, 22.375], [7.453, 5.829, 23.907], [8.891, 2.336, 22.373], [8.995, 5.77, 15.858], [10.263, 9.344, 23.867], [3.642, 2.332, 22.368], [2.326, 0.787, 17.037], [6.596, 2.312, 16.319], [8.604, 4.087, 18.181], [0.346, 1.103, 16.211], [8.834, 9.462, 20.25], [6.304, 4.08, 23.474], [1.82, 4.405, 15.675], [8.9, 9.336, 22.387], [2.532, 7.584, 22.091], [7.481, 4.182, 19.774], [2.136, 8.272, 13.976], [5.45, 8.416, 15.594], [2.896, 3.982, 17.438], [5.825, 7.39, 12.311], [9.25, 1.38, 12.764], [6.488, 0.541, 19.674], [1.325, 6.175, 16.734], [8.859, 5.306, 13.365], [2.349, 6.262, 12.72], [4.621, 0.732, 15.22], [10.08, 0.311, 17.835], [6.736, 4.478, 12.288], [0.782, 4.144, 19.208], [10.419, 7.305, 18.845], [2.085, 2.612, 12.653], [8.1, 7.605, 17.572], [0.78, 5.158, 14.021], [6.19, 2.79, 19.284], [3.082, 2.917, 15.068], [4.317, 2.423, 16.993], [6.841, 0.125, 15.539], [6.897, 10.44, 17.688], [3.316, 7.728, 16.102], [9.721, 3.778, 11.96]]}, "structure_after_r2SCAN": {"cell_angstrom": [10.5, 10.5, 29.0], "elements": "O Si O O O O O O Si Si O O O Si O O O Si O O Si O O O Si Si O Si Si Si Si O O O O O O Si Si O Si O Si O O O O O Si Si O O O Si O O O Si O O Si O Si O O Si Si O O O O O Hf O O O Hf O O O O O O O O O Hf O Hf O O O O O O O Hf O O O O O Hf O Hf O O O Hf O Hf Hf Hf O O O Hf O Hf Hf O O O Hf Hf O Hf O Hf O O Hf O O O Hf O Hf Hf Hf O Hf O O O O Ba Th O Th Th O O O Ba O O O O O O Th Th O Th O", "tags": "1100001100011111010100011011000110001000100101011100010010010101011010002121112222112222121221221112211112122222121211112112212221221111121221111111111111111111111111", "positions_angstrom": [[0.064, 6.722, 11.845], [0.724, 1.181, 9.124], [7.84, 9.416, 5.559], [8.157, 5.403, 7.348], [1.144, 0.239, 5.806], [3.814, 4.537, 5.546], [5.786, 8.68, 10.162], [6.581, 0.8, 9.671], [5.002, 1.686, 6.081], [2.759, 5.348, 6.509], [5.724, 2.92, 5.335], [4.09, 10.459, 9.38], [3.453, 0.208, 12.004], [0.534, 9.132, 14.047], [6.084, 5.676, 19.461], [3.407, 7.375, 11.062], [7.448, 3.324, 8.857], [10.438, 3.891, 10.578], [1.737, 1.59, 7.928], [3.079, 5.892, 14.747], [8.158, 5.497, 5.721], [0.932, 2.723, 5.608], [3.029, 6.828, 5.927], [9.521, 4.876, 9.65], [9.696, 8.036, 11.58], [9.995, 9.21, 8.611], [9.754, 8.629, 10.091], [2.63, 3.32, 11.31], [6.322, 9.556, 6.125], [4.019, 7.942, 6.543], [8.679, 4.283, 8.398], [5.331, 6.017, 9.894], [8.182, 7.581, 11.977], [1.177, 5.092, 6.408], [6.14, 9.698, 7.743], [0.122, 8.522, 5.563], [5.164, 2.398, 12.804], [4.744, 5.787, 8.405], [5.435, 4.437, 5.79], [9.903, 0.354, 8.661], [4.99, 7.39, 10.808], [5.652, 0.36, 5.465], [0.051, 3.935, 6.186], [3.868, 4.355, 11.723], [9.838, 3.474, 7.58], [5.468, 3.066, 10.241], [8.956, 8.503, 7.599], [1.533, 0.197, 10.136], [3.083, 0.577, 10.498], [6.206, 2.285, 9.044], [4.578, 7.365, 7.98], [5.369, 8.294, 5.711], [9.338, 4.465, 5.232], [6.934, 8.026, 12.991], [8.583, 6.984, 5.32], [2.973, 9.179, 6.452], [0.108, 2.418, 9.944], [1.333, 9.26, 6.409], [5.412, 1.902, 7.626], [1.489, 4.423, 10.804], [9.041, 8.372, 5.977], [6.974, 9.602, 13.266], [1.845, 1.586, 6.308], [8.264, 3.346, 14.229], [5.596, 4.886, 7.352], [5.443, 3.658, 11.782], [5.644, 10.002, 9.247], [3.397, 1.702, 5.898], [10.143, 9.198, 12.656], [3.217, 5.222, 8.092], [0.969, 8.95, 7.966], [6.674, 5.241, 5.091], [5.803, 7.254, 23.329], [-0.263, 8.408, 15.29], [9.759, 5.515, 23.703], [4.541, 6.874, 17.467], [7.799, 7.264, 19.44], [8.229, 1.846, 20.093], [1.701, 9.011, 23.75], [4.506, 9.003, 23.699], [2.019, 3.756, 21.926], [9.8, 3.767, 21.739], [3.166, 8.741, 20.071], [8.442, 5.466, 20.184], [1.702, 5.506, 23.744], [7.275, 0.257, 21.938], [5.801, 0.254, 23.326], [6.947, 9.008, 23.756], [6.279, 6.786, 16.156], [9.806, 0.258, 21.742], [7.269, 7.131, 14.327], [9.751, 2.019, 23.693], [2.025, 0.256, 21.935], [3.048, 2.218, 10.221], [4.556, 7.248, 21.741], [7.278, 7.261, 21.945], [3.579, 1.507, 13.578], [0.208, 2.963, 16.169], [0.623, 9.361, 19.991], [4.549, 3.753, 21.733], [1.695, 2.01, 23.745], [5.996, 8.346, 19.597], [2.098, -0.117, 18.807], [3.852, 0.773, 18.963], [7.642, 3.593, 16.091], [9.808, 7.272, 21.75], [6.13, 4.853, 16.067], [7.272, 3.762, 21.933], [3.14, 5.505, 22.216], [6.942, 2.008, 23.744], [8.39, 5.511, 22.229], [0.552, 3.76, 23.322], [9.822, 6.958, 16.645], [4.555, 0.25, 21.738], [0.884, 1.408, 19.507], [4.504, 5.499, 23.695], [4.529, 6.975, 19.475], [8.74, 0.767, 15.227], [1.277, 7.552, 19.672], [9.681, 0.312, 19.619], [4.5, 2.006, 23.692], [1.924, 8.39, 17.916], [0.891, 0.168, 14.394], [0.558, 7.261, 23.333], [0.552, 0.26, 23.327], [2.731, 5.978, 19.952], [3.141, 9.007, 22.221], [6.947, 5.504, 23.754], [8.385, 2.011, 22.219], [8.852, 5.516, 15.738], [9.757, 9.019, 23.714], [3.136, 2.007, 22.215], [2.02, 0.647, 16.97], [6.294, 2.14, 16.137], [8.291, 3.743, 18.007], [0.074, 0.993, 16.102], [8.37, 9.166, 20.088], [5.798, 3.755, 23.321], [1.68, 4.314, 15.573], [8.394, 9.011, 22.233], [2.026, 7.259, 21.938], [7.127, 3.822, 19.56], [1.879, 8.236, 13.85], [5.156, 8.309, 15.447], [2.614, 3.827, 17.398], [5.636, 7.343, 12.304], [8.867, 1.292, 12.676], [5.985, 0.233, 19.61], [1.096, 6.078, 16.598], [8.779, 5.217, 13.31], [2.208, 6.236, 12.626], [4.368, 0.57, 15.16], [9.818, 0.066, 17.692], [6.683, 4.548, 12.204], [0.492, 3.933, 19.022], [10.026, 7.008, 18.712], [2.082, 2.581, 12.603], [7.745, 7.379, 17.414], [0.665, 5.061, 13.9], [5.74, 2.574, 18.972], [3.056, 2.912, 15.007], [4.058, 2.248, 17.015], [6.575, -0.04, 15.456], [6.405, 10.26, 17.624], [2.995, 7.732, 15.984], [9.645, 3.665, 11.925]]}, "run_times": ["melt and quench of 2 cells with the learned potential PET-MAD, 64 runs (166 atoms): 2,287 to 4,981 s each on 4 vCPUs (AMD EPYC, Intel Xeon).", "r²SCAN relaxation, 128 runs (166 atoms): 161 to 1,592 s each on 16 vCPUs (AMD EPYC, Intel Xeon).", "HSE06 single point, 4 runs (166 atoms): 442 to 631 s each on 16 vCPUs (AMD EPYC)."]}